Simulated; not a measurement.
{"material": "Pm-3n Cr₃Si(100) on I4₁/amd YSi₂(001)", "family": "joints between two conductors", "design": {"substrate": "YSi2", "film": "Cr3Si", "fit": 1}, "method": "One abrupt interface between two stoichiometric slabs in vacuum, at 0 K, with the film strained to the substrate. Indices are on the axes of each space group's standard setting. Each crystal was relaxed beforehand in r²SCAN+rVV10 in VASP. The learned potential PET-MAD ranked its faces and endings, and with D3 chose the arrangement, and but for magnetic metals and some other magnets set the film's thinning and inner displacements and each slab's far face, which DFT holds as they are. r²SCAN+rVV10 in our DFT code (PAW, 480 eV, dipole correction) relaxed up to 6 Å on each side of the interface, and the same atoms of each slab alone, for up to three pairs of endings. The values are those of the pair with the highest work of separation less the cost of its two cuts, which is the potential's less what the bare slabs gain in DFT.", "check_against_measurements": {"summary": "The works were compared with published values for 30 pairs. The 6 pairs of solid elements, whose values rest on estimated surface energies, were 0.27 J/m² off (root mean square), but the 24 of a metal on a carbide, nitride or boride, mostly measured as liquid drops and then raised by 28% (the median by which the solid metals' calculated surface energies exceed their liquids' measured surface tensions), were 1.3 J/m² too high on average, and their differences hardly beat predicting none (1.15 against 1.26 J/m²). The work functions of 41 faces, nearly all of elements, were 0.31 eV off, and 0.11 eV too low on average. Works between other compounds, and the distance, are unchecked. About a fifth of the library was added after this comparison: most of its magnets, ordered alloys and semimetals, every crystal of over 24 atoms, and those with Pr, Nd or a noble gas.", "properties": {"work of separation": {"bar": "missed, with an error in a change of 1.18 J/m², against a bar of 0.45 and 1.44 for predicting no change", "least_change_taken_as_resolved": "1.45 J/m²"}, "contact potential": {"bar": "missed, with an error in a change of 0.41 eV, against a bar of 0.30 and 0.82 for predicting no change", "least_change_taken_as_resolved": "0.45 eV"}}}, "warnings": ["Nothing tests how far the two crystals would react in time, or whether this interface could be grown. Other faces, endings or oxygen contents can give very different values."], "caution": "Some of these results are doubtful; see the notes after them.", "substrate": {"formula": "YSi2", "space_group": "I4_1/amd", "lattice_lengths_A": [3.953, 3.953, 14.593], "face": "(001)", "cells_in_the_ending": 1, "outer_planes_before_relaxing": "Si, Y at 1.2 Å, Si at 2.4 Å", "on_the_relaxed_bare_face": "each element's outermost atom lies at a depth of 0.0 Å for Si and 1.1 Å for Y", "bare_work_function_eV": 4.53}, "film": {"formula": "Cr3Si", "space_group": "Pm-3n", "lattice_lengths_A": [4.466, 4.466, 4.466], "face": "(100)", "cells_in_the_ending": 1, "outer_planes_before_relaxing": "Cr, Cr₂Si at 1.1 Å, Cr at 2.2 Å", "on_the_relaxed_bare_face": "each element's outermost atom lies at a depth of 0.0 Å for Cr and 0.9 Å for Si", "note": "The lattice lengths are the unstrained crystal's, and the bare levels the strained film's.", "bare_work_function_eV": 4.05}, "fit": "4 cells of Cr₃Si(100) on 5 of YSi₂(001), with [010] along [2-10], in 78.1 Å² and 156 atoms; the film is strained by −1.0% and −1.0% in the plane and +0.6% along its normal", "values": {"work_of_separation_J_per_m2": 3.66, "shortest_distance_across_A": 2.29, "contact_potential_eV": -0.48}, "standard_errors": {}, "definitions": {"work_of_separation_J_per_m2": "The energy to part the interface into two relaxed slabs, with the film still strained.", "shortest_distance_across_A": "The shortest distance between an atom of the substrate and one of the film.", "contact_potential_eV": "The film's work function less the substrate's, on the bare faces that join."}, "search": ["the learned potential PET-MAD, with D3's dispersion, relaxed 32 placings of 2 pairs of endings, and has a work of separation of 3.66 J/m² for this one", "YSi₂ ends, before relaxing and in one cell of its face, in Si, Y at 1.2 Å, Si at 2.4 Å", "Cr₃Si ends, before relaxing and in one cell of its face, in Cr, Cr₂Si at 1.1 Å, Cr at 2.2 Å"], "other_endings": ["in the same DFT with Cr₃Si ending in Cr₂Si, Cr at 1.1 Å, Cr₂Si at 2.2 Å, which ranks 0.82 J/m² behind: contact potential +0.32 eV and work of separation 2.89 J/m², with a bare work function of 4.86 eV for Cr₃Si and Cr–Si nearest across (its joined cell's furthest atom, of Si, moved 1.03 Å)"], "bonding": "shortest distance across 2.29 Å (Si–Si, the film's atom first); contacts within 1.17 times their covalent radii and 0.7 Å of both atoms' shortest: Si–Si 3.8 per nm² at 2.29–2.43 Å, Cr–Si 28.2 per nm² at 2.33–2.70 Å, Cr–Y 2.6 per nm² at 2.86–2.92 Å", "structure": {"cell_A": [[3.953, 7.905, 0.0], [-7.905, 3.953, 0.0], [0.0, 0.0, 40.32]], "symbols": "Si Y Si Si Y Si Si Y Si Si Y Si Si Y Si Si Y Si Si Y Si Si Y Si Si Y Si Si Y Si Si Y Si Si Y Si Si Y Si Si Y Si Si Y Si Si Y Si Si Y Si Si Y Si Si Y Si Si Y Si Cr Cr Si Cr Cr Cr Si Cr Cr Cr Si Cr Cr Cr Si Cr Cr Cr Si Cr Cr Cr Si Cr Cr Cr Si Cr Cr Cr Si Cr Cr Cr Si Cr Cr Cr Si Cr Cr Cr Si Cr Cr Cr Si Cr Cr Cr Si Cr Cr Cr Si Cr Cr Cr Si Cr Cr Cr Si Cr Cr Cr Si Cr Cr Cr Si Cr Cr Cr Si Cr Cr Cr Si Cr Cr Cr Si Cr Cr Cr Si Cr Cr Cr Si Cr Cr Cr Si Cr", "substrate_atoms": 60, "positions_from_the_learned_potential_A": [[-1.97, 3.95, 6.9], [-3.95, 5.93, 8.0], [-1.97, 3.95, 9.19], [-1.97, 5.93, 10.44], [-3.95, 3.95, 11.63], [-1.98, 5.93, 12.75], [-3.95, 5.93, 14.0], [-1.97, 3.98, 15.07], [-3.97, 6.35, 16.6], [-3.84, 4.03, 17.42], [-1.94, 5.81, 18.69], [0.07, 7.29, 20.19], [-1.97, 7.9, 6.9], [-3.95, 9.88, 8.0], [-1.97, 7.9, 9.19], [-1.97, 9.88, 10.44], [-3.95, 7.9, 11.63], [-1.98, 9.88, 12.75], [-3.95, 9.88, 14.0], [-1.94, 7.88, 15.1], [-4.01, 9.69, 16.31], [-4.0, 7.81, 18.69], [-2.0, 9.99, 18.2], [-3.98, 4.05, 20.09], [-5.93, 3.95, 6.9], [0.0, 1.97, 8.0], [-5.93, 3.95, 9.19], [-5.93, 5.93, 10.44], [-3.95, 11.86, 11.63], [-5.93, 5.93, 12.75], [0.0, 1.98, 14.0], [-5.92, 4.0, 15.13], [0.0, 2.34, 16.53], [-0.07, 0.06, 17.34], [-5.95, 5.54, 18.68], [-2.13, 8.22, 20.27], [-5.93, 7.9, 6.9], [0.0, 5.93, 8.0], [-5.93, 7.9, 9.19], [1.98, 5.93, 10.44], [-0.0, 3.95, 11.63], [1.98, 5.93, 12.75], [0.0, 5.93, 14.0], [1.97, 3.94, 15.01], [0.03, 5.59, 16.5], [0.17, 3.9, 18.64], [2.03, 6.12, 18.55], [-3.93, 11.63, 19.98], [1.98, 7.9, 6.9], [0.0, 9.88, 8.0], [1.98, 7.9, 9.19], [-1.97, 1.97, 10.44], [-0.0, 7.9, 11.63], [-1.98, 1.98, 12.75], [-3.95, 1.98, 14.0], [1.96, 7.88, 15.11], [-3.85, 1.96, 16.29], [-0.05, 7.84, 17.5], [-2.01, 1.97, 18.71], [-5.87, 7.8, 20.2], [-3.92, 4.16, 33.17], [-5.99, 5.2, 33.17], [-1.99, 5.67, 33.42], [-3.97, 6.65, 32.4], [-2.47, 4.7, 31.12], [-3.49, 2.68, 31.12], [-4.96, 4.68, 31.07], [-3.97, 6.65, 30.03], [-3.96, 4.18, 28.88], [-5.95, 5.17, 28.88], [-1.99, 5.67, 28.88], [-3.97, 6.65, 27.77], [-2.48, 4.68, 26.64], [-3.47, 2.7, 26.65], [-4.96, 4.68, 26.65], [-3.96, 6.65, 25.53], [-3.96, 4.18, 24.39], [-5.94, 5.17, 24.42], [-1.99, 5.66, 24.36], [-3.98, 6.64, 23.25], [-2.47, 4.7, 22.04], [-3.48, 2.66, 22.1], [-4.98, 4.69, 22.18], [-3.93, 6.6, 20.99], [0.04, 2.18, 33.17], [-2.04, 3.22, 33.17], [-5.94, 7.64, 33.42], [-0.01, 4.68, 32.4], [-6.43, 6.68, 31.12], [-7.44, 4.65, 31.12], [-1.0, 2.7, 31.07], [-0.02, 4.68, 30.03], [-0.01, 2.2, 28.88], [-2.0, 3.2, 28.88], [-5.94, 7.64, 28.88], [-0.01, 4.68, 27.77], [-6.44, 6.66, 26.64], [-7.43, 4.68, 26.65], [-1.0, 2.7, 26.65], [-0.03, 4.68, 25.53], [-0.03, 2.21, 24.39], [-1.98, 3.19, 24.37], [-5.95, 7.64, 24.42], [-0.03, 4.65, 23.24], [-6.46, 6.62, 22.22], [-7.41, 4.72, 22.18], [-1.01, 2.7, 22.03], [-0.02, 4.77, 20.99], [-1.94, 8.11, 33.17], [-4.01, 9.15, 33.17], [-0.01, 9.62, 33.42], [-1.99, 10.61, 32.4], [-0.5, 8.65, 31.12], [-1.51, 6.63, 31.12], [-2.98, 8.63, 31.07], [-1.99, 10.61, 30.03], [-1.99, 8.13, 28.88], [-3.97, 9.13, 28.88], [-0.02, 9.62, 28.88], [-1.99, 10.61, 27.77], [-0.51, 8.63, 26.64], [-1.5, 6.65, 26.65], [-2.98, 8.63, 26.65], [-1.98, 10.61, 25.54], [-1.99, 8.13, 24.43], [-3.97, 9.13, 24.46], [-0.01, 9.63, 24.4], [-1.98, 10.62, 23.27], [-0.5, 8.65, 22.19], [-1.52, 6.63, 22.1], [-3.04, 8.65, 22.3], [-1.98, 10.6, 21.04], [2.01, 6.14, 33.17], [-0.06, 7.17, 33.17], [-3.97, 11.6, 33.42], [1.96, 8.63, 32.4], [-4.45, 10.63, 31.12], [-5.46, 8.61, 31.12], [0.97, 6.65, 31.07], [1.96, 8.63, 30.03], [1.97, 6.16, 28.88], [-0.02, 7.15, 28.88], [-3.97, 11.6, 28.88], [1.96, 8.63, 27.77], [-4.46, 10.61, 26.64], [-5.45, 8.63, 26.65], [0.97, 6.65, 26.65], [1.96, 8.63, 25.55], [1.97, 6.16, 24.45], [-0.02, 7.15, 24.43], [-3.96, 11.6, 24.41], [1.97, 8.64, 23.28], [-4.47, 10.6, 22.21], [-5.43, 8.69, 22.29], [0.98, 6.61, 22.28], [1.99, 8.48, 21.15]], "relaxed_positions_A": [[-1.97, 3.95, 6.9], [-3.95, 5.93, 8.0], [-1.97, 3.95, 9.19], [-1.97, 5.93, 10.44], [-3.95, 3.95, 11.63], [-1.98, 5.93, 12.75], [-3.95, 5.93, 14.0], [-1.96, 3.96, 15.05], [-3.99, 6.47, 16.7], [-3.85, 4.1, 17.38], [-1.93, 5.87, 18.63], [0.06, 7.32, 20.21], [-1.97, 7.9, 6.9], [-3.95, 9.88, 8.0], [-1.97, 7.9, 9.19], [-1.97, 9.88, 10.44], [-3.95, 7.9, 11.63], [-1.98, 9.88, 12.75], [-3.95, 9.88, 14.0], [-1.96, 7.9, 15.08], [-4.02, 9.73, 16.31], [-4.03, 7.84, 18.76], [-2.0, 10.04, 18.21], [-3.97, 4.06, 20.12], [-5.93, 3.95, 6.9], [0.0, 1.97, 8.0], [-5.93, 3.95, 9.19], [-5.93, 5.93, 10.44], [-3.95, 11.86, 11.63], [-5.93, 5.93, 12.75], [0.0, 1.98, 14.0], [-5.92, 3.98, 15.07], [0.02, 2.41, 16.61], [-0.07, 0.11, 17.33], [-5.96, 5.56, 18.7], [-2.14, 8.22, 20.28], [-5.93, 7.9, 6.9], [0.0, 5.93, 8.0], [-5.93, 7.9, 9.19], [1.98, 5.93, 10.44], [0.0, 3.95, 11.63], [1.98, 5.93, 12.75], [0.0, 5.93, 14.0], [1.98, 3.94, 15.02], [0.02, 5.58, 16.47], [0.13, 3.9, 18.69], [2.0, 6.15, 18.52], [-3.94, 11.65, 20.04], [1.98, 7.9, 6.9], [0.0, 9.88, 8.0], [1.98, 7.9, 9.19], [-1.97, 1.97, 10.44], [0.0, 7.9, 11.63], [-1.98, 1.98, 12.75], [-3.95, 1.98, 14.0], [1.95, 7.9, 15.08], [-3.87, 2.0, 16.29], [-0.05, 7.87, 17.43], [-2.06, 1.99, 18.69], [-5.87, 7.84, 20.25], [-3.92, 4.15, 33.24], [-6.0, 5.19, 33.24], [-2.0, 5.66, 33.49], [-3.97, 6.65, 32.46], [-2.48, 4.7, 31.18], [-3.49, 2.67, 31.18], [-4.96, 4.67, 31.14], [-3.97, 6.65, 30.1], [-3.97, 4.17, 28.95], [-5.96, 5.17, 28.95], [-2.0, 5.66, 28.95], [-3.97, 6.65, 27.84], [-2.49, 4.67, 26.71], [-3.48, 2.69, 26.71], [-4.96, 4.67, 26.71], [-3.97, 6.64, 25.6], [-3.97, 4.18, 24.44], [-5.95, 5.17, 24.49], [-2.0, 5.66, 24.41], [-3.98, 6.64, 23.32], [-2.51, 4.67, 22.12], [-3.49, 2.67, 22.14], [-5.0, 4.7, 22.22], [-3.93, 6.59, 21.04], [0.03, 2.18, 33.24], [-2.04, 3.21, 33.24], [-5.95, 7.64, 33.49], [-0.02, 4.67, 32.46], [-6.43, 6.67, 31.18], [-7.45, 4.65, 31.18], [-1.01, 2.69, 31.14], [-0.02, 4.67, 30.1], [-0.02, 2.2, 28.95], [-2.0, 3.19, 28.95], [-5.95, 7.64, 28.95], [-0.02, 4.67, 27.84], [-6.44, 6.65, 26.71], [-7.43, 4.67, 26.71], [-1.01, 2.69, 26.71], [-0.03, 4.67, 25.58], [-0.04, 2.21, 24.44], [-1.99, 3.18, 24.41], [-5.96, 7.63, 24.48], [-0.04, 4.64, 23.29], [-6.47, 6.62, 22.26], [-7.41, 4.73, 22.25], [-1.02, 2.69, 22.0], [-0.04, 4.78, 21.01], [-1.95, 8.1, 33.24], [-4.02, 9.14, 33.24], [-0.02, 9.61, 33.49], [-2.0, 10.6, 32.46], [-0.5, 8.65, 31.18], [-1.52, 6.62, 31.18], [-2.99, 8.62, 31.14], [-2.0, 10.6, 30.1], [-1.99, 8.13, 28.95], [-3.98, 9.12, 28.95], [-0.02, 9.61, 28.95], [-2.0, 10.6, 27.84], [-0.51, 8.62, 26.71], [-1.5, 6.65, 26.71], [-2.99, 8.62, 26.71], [-1.99, 10.6, 25.6], [-1.99, 8.13, 24.48], [-3.98, 9.12, 24.53], [-0.02, 9.62, 24.45], [-2.0, 10.62, 23.32], [-0.5, 8.63, 22.24], [-1.52, 6.61, 22.12], [-3.03, 8.65, 22.34], [-1.96, 10.59, 21.08], [2.01, 6.13, 33.24], [-0.07, 7.17, 33.24], [-3.97, 11.59, 33.49], [1.96, 8.62, 32.46], [-4.46, 10.62, 31.18], [-5.47, 8.6, 31.18], [0.97, 6.65, 31.14], [1.95, 8.62, 30.1], [1.96, 6.15, 28.95], [-0.03, 7.14, 28.95], [-3.97, 11.59, 28.95], [1.96, 8.62, 27.84], [-4.47, 10.6, 26.71], [-5.46, 8.62, 26.71], [0.97, 6.65, 26.71], [1.95, 8.63, 25.6], [1.96, 6.16, 24.51], [-0.03, 7.15, 24.47], [-3.97, 11.59, 24.46], [1.98, 8.64, 23.33], [-4.48, 10.57, 22.24], [-5.43, 8.7, 22.38], [0.98, 6.61, 22.29], [1.96, 8.49, 21.18]], "largest_force_eV_per_A": 0.079}, "notes_on_the_results": {"warnings": ["The joined cell has rearranged, moving an atom of Si in YSi₂ by 2.1 Å, and another search could end elsewhere."]}, "run_times": ["structure search with the learned potential PET-MAD and D3 (156 atoms): 410 s on 16 vCPUs (AMD EPYC).", "r²SCAN+rVV10 relaxation of a slab in our DFT code, 5 runs (60 to 156 atoms): 22 to 401 s each on 16 vCPUs (AMD EPYC, Intel Xeon).", "r²SCAN+rVV10 single point of a slab in our DFT code, 5 runs (60 to 156 atoms): 56 to 440 s each on 16 vCPUs (AMD EPYC, Intel Xeon)."]}